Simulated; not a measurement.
{"material": "amorphous SiO₂/largely crystalline HfO₂ with an oxide layer of 50% Ca and 50% Sn", "family": "dipole layers between amorphous silica and largely crystalline hafnia", "design": {"dopant": "Sn", "codopant": "Ca", "share": 50}, "added_cations_1e14_per_cm2": {"Ca": 3.63, "Sn": 3.63}, "method": "Learned potentials made this structure. NEP89 quenched the two films, and PET-MAD relaxed them, and then, with every mass set to 25 u, melted the middle of the stack at 5000 K, held it at 3200 K for 4.5 ps, cooled it to 1400 K in 9 ps and then to 100 K, and relaxed it. r²SCAN at 500 eV (PAW, Γ point, dipole correction) then relaxed it for up to 12 steps, towards 0.12 eV/Å. Atoms tagged 0 stayed where the potentials put them, and those tagged 2 moved as one body. The undoped stacks' and crystalline oxides' values were calculated beforehand in the DFT code, with the same PAW files. A threshold shift is the vacuum step of a blank, which is the same stack with a layer of HfO₂, less this stack's.", "check_against_measurements": "This method missed its check: for six elements, differences between mean shifts were 0.32 V off, where 0.25 was allowed and predicting no change gives 0.44. That supports a large change's direction, and not its size. The other quantities are unchecked. No measured shift was compared for Ca. No measured shift was compared for Sn.", "limits": "There is no silicon channel, gate metal or fixed charge, and the layer was put at the interface by hand. The potentials have no explicit long-range electrostatics. PET-MAD's energies favour large dipoles more than r²SCAN's do, so it probably exaggerates differences between layers. The slab's free faces can set its gap. The melt's height is fixed by an assumed volume for each oxide, which the added thickness mostly repeats.", "note": "This is one small glass. Its step scatters from glass to glass by 0.6 to 1.2 V, depending on the layer, so only the mean of many is a prediction. A state's shares are as the DFT code divides it among the atoms, and another division would give other shares.", "zero_of_the_shifts": "The blank only adds HfO₂ to HfO₂, which should shift nothing, yet its vacuum step lies 0.26 ± 0.05 V from that of the stack with no layer, for an unknown cause. So the zero of these shifts is unsure by about that much, and those from the blank were mostly more negative than the measured ones.", "threshold_shift_of_all_cells_V": {"mean": -0.522, "standard_error": 0.074, "cells": 123, "mean_from_the_stack_with_no_layer": -0.273}, "r2SCAN": {"vacuum_step_hafnia_less_silica_eV": -0.853, "slab_gap_eV": 2.976, "highest_filled_state_shares": {"O": 0.94, "Si": 0.0, "Hf": 0.06, "Ca": 0.0, "Sn": 0.0}, "lowest_empty_state_shares": {"O": 0.61, "Si": 0.04, "Hf": 0.04, "Ca": 0.02, "Sn": 0.29}, "threshold_shift_V": -0.697, "largest_force_left_eV_per_angstrom": 0.263, "dopants": {"Ca": {"effective_coordination_number": 4.56, "oxygen_bond_angstrom": 2.361, "share_of_its_oxygens_on_Si": 0.45, "share_of_its_oxygens_on_Hf": 0.45}, "Sn": {"effective_coordination_number": 4.7, "oxygen_bond_angstrom": 2.019, "share_of_its_oxygens_on_Si": 0.31, "share_of_its_oxygens_on_Hf": 0.5}}, "Si_O_Si_bridges": 45, "oxygens_on_one_Si": 7, "O_O_bonds": 0}, "structure_from_the_learned_potentials": {"cell_angstrom": [10.5, 10.5, 29.0], "elements": "O O Si O O O O O O O Si O O O Si Si O O Si Si O O Si Si O O Si O Si Si O Si Si Si Si Si O Si Si O Si O Si O O O O O Si O O O O O O Si O O O O O O O Si O O Si O O O O O Hf O O Hf O O O O O Hf Hf Hf O Hf O O O O Hf O O O Hf O O Hf Hf O O O O O O O Hf O O O Hf Hf Hf O O O O O O O O Hf O O O Hf Hf Hf O Hf O Hf O O Hf O O O O Hf Hf Hf O O O Ca Ca Ca Sn Sn Sn O O Sn O Ca O O O O O O O O", "tags": "01011101001011010000100101111100011100000000010100001111011111011111100021121221221111222221221111221121121221112112212122112112122221121122122111111111111111111111", "positions_angstrom": [[8.918, 8.432, 8.352], [3.249, 0.119, 12.318], [9.775, 1.052, 7.118], [7.9, 10.138, 10.11], [7.116, 8.575, 13.255], [5.503, 0.415, 11.012], [4.837, 8.443, 7.95], [8.192, 4.41, 14.906], [6.283, 1.078, 8.566], [0.777, 1.049, 6.531], [6.291, 7.793, 12.119], [5.702, 6.305, 5.521], [0.56, 0.353, 11.068], [4.78, 6.35, 9.89], [7.134, 6.383, 6.394], [1.564, 0.048, 12.441], [3.78, 4.45, 5.266], [2.109, 9.531, 5.406], [1.842, 8.138, 6.247], [5.511, 2.351, 7.92], [1.57, 8.895, 11.915], [2.535, 3.349, 7.22], [4.111, 5.93, 5.917], [6.76, 3.383, 11.599], [6.579, 3.515, 7.697], [9.752, 8.087, 10.655], [0.364, 1.501, 9.977], [3.417, 5.334, 11.995], [0.335, 7.915, 11.855], [8.406, 8.606, 9.918], [4.159, 5.885, 7.541], [8.142, 3.76, 7.419], [2.794, 3.078, 8.789], [0.427, 2.84, 12.51], [1.9, 5.644, 12.565], [8.224, 3.75, 13.503], [8.94, 2.442, 6.819], [2.239, 0.499, 6.104], [9.228, 8.556, 6.761], [8.087, 7.658, 5.992], [5.133, 6.892, 8.384], [8.111, 5.044, 6.394], [3.501, 2.99, 5.956], [4.367, 2.756, 8.989], [4.866, 2.257, 6.446], [10.432, 2.838, 10.913], [2.849, 6.98, 5.598], [5.413, 4.051, 11.038], [3.508, 9.333, 8.279], [3.264, 0.193, 7.385], [6.653, 6.576, 7.936], [2.259, 8.384, 7.816], [7.214, 7.723, 10.704], [1.024, 4.32, 12.826], [2.368, 6.453, 13.874], [4.241, 9.928, 11.262], [0.204, 7.961, 6.304], [2.851, 4.417, 9.762], [7.31, 2.188, 10.682], [5.812, 6.366, 12.782], [4.874, 8.539, 11.785], [1.52, 1.76, 12.83], [8.663, 4.085, 8.93], [6.762, 0.783, 10.084], [3.497, 9.708, 9.829], [8.028, 4.442, 11.959], [4.161, 5.004, 10.576], [1.774, 1.992, 9.337], [9.576, 2.803, 13.433], [9.102, 10.183, 6.509], [2.8, 1.732, 5.173], [9.939, 0.973, 8.738], [10.366, 8.107, 23.4], [4.994, 10.476, 20.186], [10.381, 10.382, 18.123], [6.865, 2.859, 23.403], [0.084, 7.37, 18.464], [1.618, 4.152, 23.774], [3.366, 1.384, 22.013], [5.347, 8.156, 19.096], [10.364, 9.358, 21.817], [3.366, 2.858, 23.4], [4.879, 1.315, 18.543], [10.438, 9.016, 19.705], [1.128, 10.178, 14.015], [8.692, 6.772, 17.684], [8.616, 1.713, 23.827], [3.366, 6.635, 22.015], [6.867, 6.634, 22.014], [8.614, 9.402, 23.775], [8.616, 5.522, 22.302], [8.66, 0.013, 20.192], [10.367, 6.636, 22.011], [1.615, 1.711, 23.825], [1.58, 1.093, 18.268], [9.683, 4.982, 17.844], [1.62, 0.103, 20.103], [10.172, 4.189, 19.6], [3.366, 8.108, 23.402], [5.115, 1.712, 23.826], [1.67, 8.119, 20.179], [4.062, 4.86, 17.787], [10.365, 1.385, 22.014], [1.678, 4.91, 16.405], [10.063, 7.74, 13.246], [5.116, 6.962, 23.827], [5.142, 6.724, 17.613], [6.865, 9.357, 21.818], [10.365, 4.109, 21.82], [7.019, 7.708, 16.714], [6.872, 9.402, 19.701], [8.783, 1.309, 18.397], [6.867, 8.107, 23.402], [4.263, 4.148, 14.727], [0.135, 2.471, 18.61], [5.112, 4.152, 23.775], [8.612, 4.154, 23.777], [1.61, 4.89, 19.983], [6.866, 1.385, 22.015], [5.416, 2.936, 19.554], [8.618, 6.961, 23.827], [5.116, 0.271, 22.302], [8.381, 8.17, 19.188], [8.462, 2.037, 16.651], [3.365, 4.108, 21.817], [3.522, 4.201, 19.676], [6.877, 4.36, 19.694], [1.614, 0.272, 22.299], [5.095, 5.42, 20.214], [5.115, 5.522, 22.302], [5.115, 9.402, 23.775], [8.614, 0.273, 22.302], [6.865, 4.107, 21.819], [6.795, 0.437, 18.324], [3.322, 8.958, 19.607], [1.614, 9.402, 23.773], [5.605, 10.341, 15.311], [8.619, 5.409, 20.232], [3.366, 9.356, 21.817], [10.366, 2.858, 23.403], [1.432, 6.837, 17.086], [1.615, 5.522, 22.302], [1.614, 6.962, 23.827], [8.333, 2.933, 19.527], [4.666, 7.071, 15.687], [6.546, 1.986, 15.449], [10.052, 3.6, 16.084], [9.641, 5.093, 10.429], [7.011, 8.999, 15.195], [3.231, 3.586, 16.352], [4.342, 6.0, 14.079], [3.15, 7.404, 18.089], [6.813, 2.857, 13.185], [10.462, 8.746, 14.914], [9.911, 7.095, 16.061], [3.188, 10.247, 15.473], [3.016, 2.385, 18.991], [3.327, 10.358, 18.012], [1.983, 1.951, 16.392], [0.982, 6.422, 11.46], [1.651, 8.52, 16.02], [8.82, 9.766, 15.357], [6.862, 5.602, 18.092], [4.728, 2.202, 16.74]]}, "structure_after_r2SCAN": {"cell_angstrom": [10.5, 10.5, 29.0], "elements": "O O Si O O O O O O O Si O O O Si Si O O Si Si O O Si Si O O Si O Si Si O Si Si Si Si Si O Si Si O Si O Si O O O O O Si O O O O O O Si O O O O O O O Si O O Si O O O O O Hf O O Hf O O O O O Hf Hf Hf O Hf O O O O Hf O O O Hf O O Hf Hf O O O O O O O Hf O O O Hf Hf Hf O O O O O O O O Hf O O O Hf Hf Hf O Hf O Hf O O Hf O O O O Hf Hf Hf O O O Ca Ca Ca Sn Sn Sn O O Sn O Ca O O O O O O O O", "tags": "01011101001011010000100101111100011100000000010100001111011111011111100021121221221111222221221111221121121221112112212122112112122221121122122111111111111111111111", "positions_angstrom": [[8.918, 8.432, 8.352], [3.204, 0.118, 12.339], [9.775, 1.052, 7.118], [7.909, 10.197, 10.106], [7.108, 8.594, 13.125], [5.479, 0.394, 11.014], [4.837, 8.443, 7.95], [8.551, 4.946, 14.534], [6.283, 1.078, 8.566], [0.777, 1.049, 6.531], [6.286, 7.822, 11.991], [5.702, 6.305, 5.521], [0.42, 0.479, 11.067], [4.772, 6.369, 9.873], [7.134, 6.383, 6.394], [1.481, 0.185, 12.362], [3.78, 4.45, 5.266], [2.109, 9.531, 5.406], [1.842, 8.138, 6.247], [5.511, 2.351, 7.92], [1.488, 9.028, 11.856], [2.535, 3.349, 7.22], [4.111, 5.93, 5.917], [6.766, 3.477, 11.572], [6.579, 3.515, 7.697], [9.684, 8.093, 10.662], [0.342, 1.606, 9.943], [3.387, 5.475, 11.91], [0.273, 8.021, 11.875], [8.385, 8.666, 9.89], [4.159, 5.885, 7.541], [8.142, 3.76, 7.419], [2.794, 3.078, 8.789], [0.503, 3.0, 12.41], [1.93, 5.796, 12.578], [8.335, 3.995, 13.347], [8.94, 2.442, 6.819], [2.239, 0.499, 6.104], [9.228, 8.556, 6.761], [8.087, 7.658, 5.992], [5.133, 6.892, 8.384], [8.111, 5.044, 6.394], [3.501, 2.99, 5.956], [4.367, 2.756, 8.989], [4.866, 2.257, 6.446], [10.526, 3.031, 10.8], [2.849, 6.98, 5.598], [5.371, 4.064, 11.029], [3.508, 9.333, 8.279], [3.264, 0.193, 7.385], [6.653, 6.576, 7.936], [2.259, 8.384, 7.816], [7.138, 7.792, 10.552], [1.111, 4.439, 12.893], [2.479, 6.688, 13.806], [4.198, 9.932, 11.27], [0.204, 7.961, 6.304], [2.834, 4.426, 9.734], [7.257, 2.208, 10.718], [5.883, 6.355, 12.567], [4.813, 8.528, 11.781], [1.626, 1.92, 12.637], [8.663, 4.085, 8.93], [6.736, 0.809, 10.102], [3.471, 9.718, 9.826], [8.044, 4.546, 11.759], [4.14, 5.03, 10.552], [1.794, 1.96, 9.304], [9.613, 2.929, 13.262], [9.102, 10.183, 6.509], [2.8, 1.732, 5.173], [9.939, 0.973, 8.738], [10.47, 8.565, 22.959], [5.139, 10.875, 19.757], [10.473, 10.68, 17.679], [6.969, 3.317, 22.962], [0.185, 7.643, 18.293], [1.722, 4.61, 23.333], [3.469, 1.842, 21.572], [5.355, 8.442, 19.021], [10.468, 9.816, 21.376], [3.469, 3.316, 22.959], [4.967, 1.648, 18.117], [10.546, 9.384, 19.344], [0.895, 10.47, 13.889], [8.742, 7.056, 17.663], [8.72, 2.171, 23.386], [3.469, 7.093, 21.574], [6.97, 7.092, 21.573], [8.718, 9.86, 23.334], [8.72, 5.98, 21.861], [8.719, 0.448, 19.746], [10.47, 7.094, 21.57], [1.718, 2.169, 23.384], [1.672, 1.392, 17.835], [9.95, 5.352, 17.469], [1.71, 0.517, 19.695], [10.313, 4.507, 19.196], [3.47, 8.566, 22.961], [5.219, 2.17, 23.385], [1.794, 8.519, 19.84], [4.216, 5.123, 17.388], [10.469, 1.843, 21.573], [1.827, 5.145, 16.14], [10.015, 7.928, 13.261], [5.22, 7.42, 23.386], [5.24, 6.992, 17.544], [6.968, 9.815, 21.377], [10.468, 4.567, 21.379], [6.997, 8.281, 16.998], [6.97, 9.75, 19.225], [8.919, 1.651, 17.963], [6.971, 8.565, 22.96], [4.271, 4.343, 14.374], [0.262, 2.788, 18.21], [5.215, 4.611, 23.334], [8.716, 4.612, 23.336], [1.731, 5.245, 19.535], [6.97, 1.843, 21.574], [5.473, 3.249, 19.212], [8.722, 7.419, 23.386], [5.219, 0.73, 21.861], [8.554, 8.506, 19.134], [8.657, 2.389, 16.222], [3.469, 4.566, 21.376], [3.623, 4.523, 19.255], [6.977, 4.605, 19.298], [1.718, 0.73, 21.858], [5.194, 5.821, 19.708], [5.219, 5.98, 21.861], [5.218, 9.86, 23.334], [8.718, 0.731, 21.86], [6.969, 4.565, 21.378], [6.897, 0.79, 17.816], [3.434, 9.324, 19.253], [1.717, 9.86, 23.332], [5.435, 10.32, 15.031], [8.723, 5.792, 19.742], [3.469, 9.814, 21.376], [10.469, 3.316, 22.962], [1.429, 7.058, 16.849], [1.718, 5.98, 21.861], [1.718, 7.42, 23.386], [8.464, 3.277, 19.1], [5.222, 7.303, 15.395], [6.806, 1.648, 15.176], [10.258, 3.961, 15.704], [9.628, 5.297, 10.294], [6.771, 8.906, 15.071], [3.367, 3.789, 16.028], [4.458, 6.203, 13.922], [3.24, 7.668, 17.707], [6.918, 3.072, 13.193], [10.252, 9.096, 14.853], [9.747, 7.483, 15.974], [3.151, 10.478, 15.121], [3.109, 2.755, 18.457], [3.429, 10.677, 17.638], [2.108, 2.178, 15.963], [0.927, 6.525, 11.517], [1.556, 8.751, 15.793], [8.482, 10.0, 15.143], [6.99, 5.812, 17.702], [4.923, 2.447, 16.302]]}, "run_times": ["melt and quench of 2 cells with the learned potential PET-MAD, 64 runs (164 atoms): 2,916 to 5,098 s each on 4 vCPUs (AMD EPYC, Intel Xeon).", "r²SCAN relaxation, 128 runs (164 atoms): 119 to 1,020 s each on 16 vCPUs (AMD EPYC, Intel Xeon).", "HSE06 single point, 2 runs (164 atoms): 821 to 843 s each on 16 vCPUs (Intel Xeon)."]}